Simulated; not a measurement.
{"property": "formation energy and charge levels of a defect in a 2D semiconductor or insulator", "host": "monolayer HfS₂ (1T)", "formula": "HfS2", "defect": "Br on a site of S", "symbol": "Br_S", "series": ["Atoms on a site of S, in monolayer HfS₂, with what is put in changing", "Monolayers with Br on the site of an anion, with the host changing"], "method": "Plane-wave PAW DFT in our DFT code, on a free-standing monolayer that repeats only in its plane, with no symmetry and no vibrations. r²SCAN+rVV10 made 46 rough relaxations in a cell of 36 sites at one k-point, from different sites, remade bonds, random moves and net spins, and from the lowest neutral shapes among 120 relaxations in the learned potential PET-MAD and in another. r²SCAN+rVV10 relaxed the lowest few at each charge in the main cell of 108 sites at Γ, and HSE06, which has no dispersion here, relaxed the lowest few of those, and each charge's shape at the next. r²SCAN+rVV10 also tried HSE06's lowest. rev-vdW-DF2 relaxed only r²SCAN+rVV10's lowest, or failing that HSE06's. Each of these three functionals has its own lattice, which is held. Forces were brought under 0.025 eV/Å. The charges from −2 to +2 were tried. The screened hybrid is a single point on HSE06's structure. It is r²SCAN with a share of exact exchange that follows the sheet's calculated screening, from 10% at short range to 100% at long range. Spin–orbit coupling is only in the values that name it, which are single points with any moment along the normal. Each listed charge's lowest state in the main cell was tested by our DFT code's search for lower electronic states. A charged cell is corrected to a lone defect by our own form of the dielectric-slab correction (after Komsa and others, Phys. Rev. X 4, 031044), with r²SCAN+rVV10's static polarisabilities and the far atoms' potentials.", "lab_check_and_known_error": "This kind missed its lab check for levels, sites and ionisation energies, and passed it for the type of doping. The levels were measured by tunnelling in Mo and W dichalcogenides on substrates, while these sheets are free, and are themselves uncertain by 0.1 to 0.35 eV. With spin–orbit shifts added, HSE06's one-electron levels missed 21 measured depths by 0.30 eV on average (14% of the gap, against a mark of 10%), mostly by being shallower, and ordered 87% of clearly different pairs rightly. Its charge transition levels missed 12 by 0.29 eV (15%), the screened hybrid's by 0.27 (14%), and both ordered only 55% rightly. HSE06 had the measured type of doping in 24 of 26 cases, and the site, shape or spin in 10 of 14, some of them measured on thicker crystals, and two hosts' ionisation energies missed by 3% on average. Before doubtful measurements were set aside those were 25 of 29, 10 of 15 and, for three hosts, 6%. No formation energy was checked against a measurement. In r²SCAN+rVV10, and mostly in Mo and W dichalcogenides, a cell about twice as large moved formation energies and levels by 0.02 eV on average (under 1% of the mean energy or gap), though a shallow carrier's can move by 0.2. In that functional VASP repeated 49 formation energies to 0.02 eV on average (0.7% of their mean size), and 99 levels to under 0.01 eV (0.3% of the gap). In 59 cases from across this kind, a search with three times the starts found an HSE06 state that was over 0.1 eV lower (4% of a typical gap) at 10 of 195 charges, by up to 0.85 eV, though at none in a Mo or W dichalcogenide.", "definitions": "A defect counts as named while its guests stay near their sites and no other atom leaves its own by most of a bond. Other defects of the same atoms, such as swaps, weren't searched in full. Charge transition levels are thermodynamic, between the lowest shapes and spins found at each charge, and include the weakly screened energy of charging a sheet in vacuum. Of the band gaps, only the screened hybrid's and G₀W₀'s have that energy too, so a level just beyond another method's edge (a negative depth) can be inside a free sheet's gap. The screened hybrid's depths can be a few tenths of an eV too large, as its gap is mostly wider than G₀W₀'s and lacks spin–orbit coupling. A substrate or a dielectric would narrow the gap, and make donors and acceptors shallower. A carrier spreads over the cell if its mean weight on the outer half of the atoms is over 60% of that on all. A charge that is only such a carrier isn't counted, and a method that doesn't hold a charge has no value for its levels. A defect that is positive at mid-gap acts as a donor, and one that is negative as an acceptor, while a neutral one may still be a deep trap. There two charges are given where a level lies within 0.1 eV, and a neutral defect's spread carrier counts as given up. The screening length is 2π times the in-plane polarisability. One-electron levels are Kohn–Sham eigenvalues above that method's valence band, aligned by the far atoms with no charge correction. They're among the ten bands on either side of the last filled one, less those that spread over the cell. Without spin or spin–orbit coupling each holds two electrons. HSE06's solid reservoirs have r²SCAN+rVV10's cells, which are scaled to its own minimum unless they hold layers, chains or molecules. In a limit that is rich in one of the host's elements, the monolayer sets the other's, and no further compound is considered. A method in which the monolayer is unstable against its elements has no such limits. Heights count from the bent sheet, and nearest atoms are in Å from the defect's middle, with z along the normal. Moments are Hirshfeld's. A small v is a vacancy.", "notes": ["At the charge +2, r²SCAN+rVV10 didn't hold a further hole at the defect.", "At the charge -1, r²SCAN+rVV10 didn't hold a further electron at the defect.", "At the charge -2, r²SCAN+rVV10 didn't hold a further electron at the defect."], "host_values": {"lattice_constants_Å": {"HSE06": [3.649], "r²SCAN+rVV10": [3.633], "rev-vdW-DF2": [3.629]}, "bonds_in_HSE06_Å": {"Hf–S": [2.55]}, "band_gap_eV": {"HSE06": 2.18, "screened hybrid": 3.05, "r²SCAN+rVV10": 1.63, "rev-vdW-DF2": 1.22, "r²SCAN+rVV10 with spin–orbit coupling": 1.56, "G₀W₀ from r²SCAN, on HSE06's structure": 3.04}, "valence_band_from_the_vacuum_eV": {"HSE06": -7.06, "screened hybrid": -7.5, "r²SCAN+rVV10": -6.71, "rev-vdW-DF2": -6.52, "r²SCAN+rVV10 with spin–orbit coupling": -6.64}, "static_screening_length_in_r²SCAN+rVV10_Å": 101.8, "carriers_trapped_by_the_perfect_sheet": {"about": "In the same cells and methods, the sheet with no defect was searched for a pair of holes or of electrons that traps itself, from joined atoms and broken bonds, and in HSE06 for a single carrier, from a few distortions. A positive depth means that they are lower trapped than in the band, and a negative one that the state is metastable. No barrier to trapping was calculated, and none of this was checked against a measurement.", "states": [{"carriers": "two holes", "structure_in_HSE06": "Of the host's atoms, these have drawn together: S–S from 3.65 to 2.09 Å. Of the host's atoms, these have drawn apart: Hf–S from 2.55 to 3.66 Å (×2). The sheet bends by 0.2 Å across the cell.", "transition": "(+2/0)", "above_the_valence_band_eV": {"HSE06": -0.27, "screened hybrid": 0.06, "r²SCAN+rVV10": -0.7}}]}, "formation_energy_eV_per_formula_unit": {"HSE06": -5.32, "r²SCAN+rVV10": -5.21, "rev-vdW-DF2": -4.72}}, "formation_energy_when_neutral_eV": {"caution": "Some of these results are doubtful; see the notes after them.", "from solid Br (Cmce) and α-S": {"HSE06": 0.61, "r²SCAN+rVV10": 0.49, "rev-vdW-DF2": 0.35}, "on the two limits": "They are lower bounds, since a guest's own compounds with the host's elements may form first, which can raise them by several eV.", "Hf-rich, with Br from solid Br (Cmce)": {"HSE06": -2.05, "r²SCAN+rVV10": -2.12, "rev-vdW-DF2": -2.01}, "S-rich, with Br from solid Br (Cmce)": {"HSE06": 0.61, "r²SCAN+rVV10": 0.49, "rev-vdW-DF2": 0.35}, "notes_on_the_results": {"caution": ["A carrier spreads over the cell, so this value depends on the cell's size. In r²SCAN+rVV10 it moves by +0.09 eV from Γ to the zone's boundary."]}}, "charge_with_the_Fermi_level_at_mid_gap": {"HSE06": "+1", "screened hybrid": "+1", "r²SCAN+rVV10": "+1", "rev-vdW-DF2": "+1"}, "charges_stable_within_the_gap": {"HSE06": [1, 0], "screened hybrid": [1, 0]}, "charge_transition_levels": [{"transition": "(+1/0)", "caution": "Some of these results are doubtful; see the notes after them.", "from_the_vacuum_eV": {"HSE06": -5.15, "screened hybrid": -5.12, "r²SCAN+rVV10": -5.32, "rev-vdW-DF2": -5.53, "r²SCAN+rVV10 with spin–orbit coupling": -5.31}, "above_the_valence_band_eV": {"HSE06": 1.9, "screened hybrid": 2.37, "r²SCAN+rVV10": 1.39, "rev-vdW-DF2": 0.99, "r²SCAN+rVV10 with spin–orbit coupling": 1.33}, "below_the_conduction_band_eV": {"HSE06": 0.28, "screened hybrid": 0.68, "r²SCAN+rVV10": 0.24, "rev-vdW-DF2": 0.23, "r²SCAN+rVV10 with spin–orbit coupling": 0.24}, "notes_on_the_results": {"caution": ["A carrier spreads over the cell, so this is a shallow, band-like level whose depth is mostly set by the cell's size, above all in the screened hybrid. In r²SCAN+rVV10 it moves by +0.07 eV from Γ to the zone's boundary."]}}], "agreement_of_the_methods": "HSE06, r²SCAN+rVV10 and rev-vdW-DF2 agree on the sign of the formation energy from the elements, and span 0.26 eV, or 43% of the largest. HSE06, screened hybrid, r²SCAN+rVV10 and rev-vdW-DF2 agree on its charge at mid-gap. From the vacuum, the 4 functionals' (+1/0) levels span 0.41 eV, or 19% of HSE06's gap.", "states": [{"charge": 1, "method": "HSE06", "net_spin_μB": 0, "structure": "One Br lies 0.23 Å outwards from a site of S, with 3 Hf at 2.85 Å.", "Bader_charges_e": ["Br -0.65"], "one_electron_levels_in_the_gap_eV": {"HSE06": [], "r²SCAN+rVV10 with spin–orbit coupling": []}, "charge_correction_eV": 0.48, "nearest_atoms": ["Br 0.00 0.00 1.63", "Hf 0.00 -2.25 -0.11", "Hf 1.95 1.13 -0.11", "Hf -1.95 1.13 -0.11", "S 0.00 2.07 -1.43", "S 1.80 -1.04 -1.43", "S -1.80 -1.04 -1.43", "S -1.83 3.14 1.40", "S 1.81 -3.16 1.40", "S -1.81 -3.15 1.40", "S 3.64 0.01 1.40", "S 1.83 3.14 1.40", "S -3.64 0.01 1.40"]}, {"charge": 0, "method": "HSE06", "net_spin_μB": 1, "structure": "One Br lies 0.24 Å outwards from a site of S, with 3 Hf at 2.85 Å.", "Bader_charges_e": ["Br -0.66"], "electrons_spread_over_the_cell": 1, "one_electron_levels_in_the_gap_eV": {"HSE06": [], "r²SCAN+rVV10 with spin–orbit coupling": []}, "nearest_atoms": ["Br 0.00 0.00 1.64", "Hf -1.95 1.13 -0.09", "Hf 1.95 1.13 -0.10", "Hf 0.00 -2.25 -0.10", "S 0.00 2.08 -1.41", "S -1.80 -1.03 -1.41", "S 1.80 -1.03 -1.42", "S -1.83 3.15 1.42", "S 1.83 3.15 1.41", "S -1.81 -3.16 1.41", "S -3.64 0.02 1.41", "S 1.81 -3.16 1.40", "S 3.64 0.02 1.41"]}], "run_times": ["r²SCAN+rVV10 single point in our DFT code (36 atoms): 14 s on 4 vCPUs (AMD EPYC).", "r²SCAN+rVV10 rough relaxations of the search, up to eight in turn, in our DFT code, 12 runs (36 atoms): 46 to 1,365 s each on 4 vCPUs (AMD EPYC, Intel Xeon).", "relaxations with a learned potential, and not DFT (36 atoms): 9 s on one shared H100.", "relaxations with the learned potential PET-MAD, and not DFT (36 atoms): 81 s on 16 vCPUs (AMD EPYC).", "r²SCAN+rVV10 single point in our DFT code, 4 runs (108 atoms): 43 to 144 s each on 16 vCPUs (AMD EPYC, Intel Xeon).", "r²SCAN+rVV10 relaxation in our DFT code, 5 runs (108 atoms): 110 to 319 s each on 16 vCPUs (AMD EPYC, Intel Xeon).", "HSE06 single point in our DFT code (108 atoms): 17 s on one H200.", "HSE06 relaxation in our DFT code, 2 runs (108 atoms): 19 to 20 s each on one H200.", "HSE06 search for a lower electronic state in our DFT code, 2 runs (108 atoms): 41 to 54 s each on one H200.", "r²SCAN+rVV10 search for a lower electronic state in our DFT code, 2 runs (108 atoms): 267 to 274 s each on 16 vCPUs (AMD EPYC).", "screened hybrid single point in our DFT code (108 atoms): 38 s on one H200.", "screened hybrid single point with a search for a lower electronic state in our DFT code, 2 runs (108 atoms): 46 to 123 s each on one H200.", "rev-vdW-DF2 single point in our DFT code (108 atoms): 30 s on 16 vCPUs (AMD EPYC).", "rev-vdW-DF2 relaxation with a search for a lower electronic state in our DFT code, 2 runs (108 atoms): 84 to 248 s each on 16 vCPUs (AMD EPYC).", "r²SCAN+rVV10 spin–orbit single point in our DFT code (108 atoms): 22 s on one H100.", "r²SCAN+rVV10 spin–orbit single point with a search for a lower electronic state in our DFT code, 2 runs (108 atoms): 24 to 43 s each on one H200."]}